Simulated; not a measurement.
{"formula": "Ca2IrInN", "space_group": "P4/mmm", "property": "orbital make-up of the electronic states", "method": {"name": "r²SCAN, with Löwdin's projections of the states", "program": "our DFT code", "known_error": "In our tests on 61 crystals, our DFT code and VASP agreed within 0.05 eV on a centre and 1 point on a share nine times in ten, but another choice of orbitals often changes a share by 10 to 60% of itself, and typically moves a centre by 0.1 eV, or by 0.3 for an early metal's d and 0.7 for a metal's p."}, "notes": ["Our DFT code projects the states on free atoms' orbitals, made orthogonal by Löwdin's method, and our own script averages over energy, so counts and shares are approximate.", "A shell's centre is the mean energy of the middle 80% of its filled states, over all its element's atoms, and its marks are the means around their 10% and 90% points. Its count includes its share of the bonds, so a formally empty shell has one too.", "What a shell has below the lowest energy that is counted, as in the 2s bands of N, O and F, is left out, so its count can be short.", "Energies are from the Fermi level, and states are counted down to −12 eV, or −17 for In 5s. A shell may have gaps between its marks, so its centre is a mean and needn't be a level. Weight in a distant band can pull a mark far out, and the centre too.", "Densities of states are of both spins, and are converged to about 5%, except beside narrow peaks and in dips. Those at the Fermi level are averaged over about 0.1 eV, so beside a steep edge they take in its tail.", "The rest of the states lies in shells that aren't named, such as most elements' outer s, or in no orbital, as between the atoms. Most metals' empty p shells aren't projected on, so their neighbours' counts and shares take in part of that weight.", "The empty d shell of Ca is projected on for the shares, and not for the counts.", "The d shell of Ca is wide enough to take in part of the neighbours' states, so its weight at the Fermi level can be too high.", "These states are calculated without spin–orbit coupling, which would split In 5p and Ir 5d."], "values": {"filled_shells": {"Ir 5d": {"electrons_per_atom": 7.7, "centre_eV": -3.22, "lower_mark_eV": -6.3, "upper_mark_eV": -1.6}, "In 5s": {"electrons_per_atom": 1.6, "centre_eV": -5.72, "lower_mark_eV": -7.0, "upper_mark_eV": -2.5}, "In 5p": {"electrons_per_atom": 2.7, "centre_eV": -1.93, "lower_mark_eV": -4.2, "upper_mark_eV": -0.3}, "N 2p": {"electrons_per_atom": 4.3, "centre_eV": -5.33, "lower_mark_eV": -7.7, "upper_mark_eV": -2.2}}, "states_at_the_fermi_level_per_eV_per_atom": 0.52, "mean_states_per_eV_per_atom_in_ranges_from_the_fermi_level": {"−1.5 to 0 eV": 0.37, "−0.3 to 0 eV": 0.44, "0 to 0.3 eV": 0.5, "0 to 1.5 eV": 0.53}, "shares_at_the_fermi_level_percent": {"In 5p": 29, "Ir 5d": 26, "Ca 3d": 21, "N 2p": 12, "In 5s": 4, "the rest": 7}, "states_at_the_fermi_level_per_eV_per_atom_of_its_element": {"Ca 3d": 0.28, "Ir 5d": 0.66, "In 5s": 0.11, "In 5p": 0.75, "N 2p": 0.31}}, "structure": {"cell": {"a": 5.121, "c": 3.8}, "sites": [["Ca", "2e", 0, 0.5, 0.5], ["Ir", "1a", 0, 0, 0], ["In", "1c", 0.5, 0.5, 0], ["N", "1b", 0, 0, 0.5]], "relaxed_in": "r²SCAN", "starting_structure": "a calculated one from the Alexandria database"}, "ground_state": {"method": "r²SCAN", "program": "our DFT code", "energy_above_hull_meV_per_atom": 83, "magnetic_order": "none"}, "notes_on_the_results": {"notes": ["Within 1.5 eV of the Fermi level the density of states, per eV and atom and averaged over about 0.1 eV, is highest (0.62) at +1.30 eV. Within 1.5 eV of the Fermi level it is lowest (0.26) at −0.55 eV."]}, "run_times": {"this_property": ["Our DFT code, r²SCAN single point with density of states, 2 runs (5 atoms, 441 k-points, 2,873-point k-mesh for the density of states): 23 to 25 s each on 4 vCPUs (AMD EPYC).", "Of these, the runs added for the analysis of the shells (methods run: r²SCAN) used 92 vCPU-seconds.", "Of these, the runs added for the analysis of the Fermi level (methods run: r²SCAN) used 1.7 vCPU-minutes.", "A calculation may also rest on runs that weren't added for it."]}}